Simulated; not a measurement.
{"pair": "C–Nb", "atomic_numbers": [6, 41], "series": ["Short-range repulsion between C and another atom", "Short-range repulsion between Nb and another atom"], "about": "The energy of two neutral atoms as they're pushed together, over that of the separate atoms in the same method. It sets how an ion scatters and slows in plasma etching, sputtering and implantation. Each value is that of the lowest electronic state found with the nuclei at rest. A real collision can be too fast to stay in that state, and can eject electrons, and in a solid the neighbours change the last few eV.", "method": "All-electron calculations in PySCF, spin-unrestricted, with scalar relativity (spin-free X2C), Gaussian nuclei, density fitting and no spin–orbit coupling. The basis is Dyall's uncontracted all-electron triple-zeta one, to which we added even-tempered diffuse functions, and d and f functions in its gaps. It has no counterpoise correction. Of the functionals, r²SCAN is the main one, and only ωB97M-V has a term for dispersion.", "search": "At each distance r²SCAN searched the spins and the numbers of filled σ, π, δ and φ orbitals, in the like double-zeta basis, with real orbitals and the symmetry C2v. It moved one electron at a time, tried the neighbouring distances' configurations and orbitals, and tried opposite spins on the two atoms. The other methods ranked up to twelve of its configurations within 2 eV of its lowest, in that basis. Its own lowest few and each of theirs were then run in the triple-zeta basis, where each method gives its lowest. They all start from r²SCAN's orbitals, so they can miss a state that it puts higher or lacks, as where Hartree–Fock would part the two spins further, or slide into another of the same symmetry. No solution's stability was tested, so one may be a saddle point, and too high. For each free atom, up to eight within 2 eV were run in every method. A d-block atom was also run from every high-spin filling of its s and d orbitals, and of their hybrids. Under about 100 eV, Hartree–Fock then made a like search of its own for the pair, and gives the lower of its two results. MP2 and CCSD(T) weren't run on that search's states.", "correlated_methods": "CCSD(T) is unrestricted MP2 in the triple-zeta basis, plus the difference between CCSD(T) and MP2 in the double-zeta one, without its highest empty orbitals. For the pair it's the lowest over the configurations that are lowest in r²SCAN, ωB97M-V or MP2. A run with an amplitude over 0.6 has broken down, and isn't counted, for the pair or for an atom. CCSD(T) also needs the same Hartree–Fock determinant in both bases. So under 100 eV it isn't given where a jump in the difference between their MP2 correlation energies suggests otherwise, as at about 0.2% of points. MP2 and CCSD(T) correlate the outer 17 of the 47 electrons, and are given only at distances where a gap still lies between those and the rest. In MP2 tests of four heavy pairs that freeze shallow shells, that raised the repulsion by up to 4% at 20 to 110 eV, and by up to 16% at a few eV.", "formulas": "ZBL, Kr–C and Molière aren't calculations of this pair. They're the general screened Coulomb formulas that simulators of sputtering and implantation use, with the last two on Firsov's screening length, as in SDTrimSP's manual (Mutzke et al., report IPP 2019-02).", "numerical_checks": "A sample of 89 pairs was searched again, about twice as widely. Atoms with open d shells are the hardest to search, and there is one such atom in 39 of those pairs, and two in 14. Of the sample's 1845 distances, the second search was over 0.05 eV lower at 5 (at worst by 0.08 eV, for Mg–La at 2.2 Å, or 4% of its energy of 2.11 eV), and the first at 4 (at worst by 0.12 eV, for Br–Zr at 2 Å, or 7.1% of its energy of -1.67 eV). At 24 test geometries of 12 pairs, a much finer grid, exact integrals on the same density, and dropping fewer nearly dependent functions each moved r²SCAN's repulsion by at most 0.004 eV, and at most 0.7%.", "lab_check": "This sort of pair hasn't been checked against measurements, which we have only for pairs of noble gases. Pairs of noble gases missed our check against 26 curves of 14 pairs, which were fitted to the scattering of fast beams between 1954 and 1974, and mostly come from one review (Leonas, Sov. Phys. Usp. 15, 266 (1973)). At the middles of those curves, from 0.4 to 78 eV, r²SCAN's closest approach is off by a mean 5.4% (the mark was 5%, the signed mean is +3.7% and the worst 13%), CCSD(T)'s by 5.4% and the ZBL formula's by 9.7%. In its changes between pairs, of a mean 0.61 Å, r²SCAN is off by 21% (the mark was a third), with the right sign in 219 of the 222 over 0.1 Å.", "free_atoms_in_r²SCAN": {"C": {"spin": 2, "highest_filled_level_eV": -6.57}, "Nb": {"spin": 5, "highest_filled_level_eV": -3.62}}, "energies_eV": [{"distance_Å": 0.125, "r²SCAN": 11345.6, "LDA": 11337.0, "PBE0": 11343.8, "ωB97M-V": 11345.6, "Hartree–Fock": 11351.2, "MP2": 11346.4, "CCSD(T)": 11347.8, "ZBL": 11559.9, "Kr–C": 11492.6, "Molière": 11004.9}, {"distance_Å": 0.15, "r²SCAN": 8191.0, "LDA": 8182.9, "PBE0": 8189.4, "ωB97M-V": 8190.9, "Hartree–Fock": 8196.3, "MP2": 8191.3, "CCSD(T)": 8192.7, "ZBL": 8381.6, "Kr–C": 8329.1, "Molière": 7989.3}, {"distance_Å": 0.2, "r²SCAN": 4793.8, "LDA": 4785.5, "PBE0": 4792.5, "ωB97M-V": 4793.9, "Hartree–Fock": 4800.5, "MP2": 4795.0, "CCSD(T)": 4796.4, "ZBL": 4842.0, "Kr–C": 4836.0, "Molière": 4671.4}, {"distance_Å": 0.25, "r²SCAN": 3102.2, "LDA": 3093.6, "PBE0": 3101.8, "ωB97M-V": 3103.1, "Hartree–Fock": 3113.1, "MP2": 3107.2, "CCSD(T)": 3108.4, "ZBL": 3036.5, "Kr–C": 3061.9, "Molière": 3002.8}, {"distance_Å": 0.3, "r²SCAN": 2065.5, "LDA": 2058.7, "PBE0": 2065.0, "ωB97M-V": 2066.2, "Hartree–Fock": 2073.4, "MP2": 2068.8, "CCSD(T)": 2069.7, "ZBL": 2011.9, "Kr–C": 2050.3, "Molière": 2058.7}, {"distance_Å": 0.35, "r²SCAN": 1410.5, "LDA": 1404.7, "PBE0": 1410.0, "ωB97M-V": 1410.9, "Hartree–Fock": 1416.6, "MP2": 1412.4, "CCSD(T)": 1413.3, "ZBL": 1388.3, "Kr–C": 1428.2, "Molière": 1477.6}, {"distance_Å": 0.4, "r²SCAN": 991.5, "LDA": 986.2, "PBE0": 991.1, "ωB97M-V": 991.7, "Hartree–Fock": 996.7, "MP2": 992.8, "CCSD(T)": 993.6, "ZBL": 988.8, "Kr–C": 1024.7, "Molière": 1096.5}, {"distance_Å": 0.45, "r²SCAN": 717.0, "LDA": 712.1, "PBE0": 716.7, "ωB97M-V": 717.1, "Hartree–Fock": 721.7, "MP2": 718.0, "CCSD(T)": 718.8, "ZBL": 722.5, "Kr–C": 752.7, "Molière": 834.0}, {"distance_Å": 0.5, "r²SCAN": 531.8, "LDA": 527.2, "PBE0": 531.5, "ωB97M-V": 532.0, "Hartree–Fock": 536.2, "MP2": 532.7, "CCSD(T)": 533.5, "ZBL": 539.2, "Kr–C": 563.6, "Molière": 646.2}, {"distance_Å": 0.6, "r²SCAN": 307.6, "LDA": 303.7, "PBE0": 307.2, "ωB97M-V": 307.8, "Hartree–Fock": 311.6, "MP2": 308.4, "CCSD(T)": 309.0, "ZBL": 315.8, "Kr–C": 331.1, "Molière": 403.7}, {"distance_Å": 0.7, "r²SCAN": 180.7, "LDA": 177.2, "PBE0": 180.2, "ωB97M-V": 180.7, "Hartree–Fock": 184.2, "MP2": 181.3, "CCSD(T)": 181.8, "ZBL": 194.7, "Kr–C": 204.3, "Molière": 261.4}, {"distance_Å": 0.8, "r²SCAN": 104.9, "LDA": 101.9, "PBE0": 104.5, "ωB97M-V": 104.8, "Hartree–Fock": 108.2, "MP2": 105.3, "CCSD(T)": 105.9, "ZBL": 124.8, "Kr–C": 130.9, "Molière": 173.4}, {"distance_Å": 0.9, "r²SCAN": 59.68, "LDA": 57.18, "PBE0": 59.35, "ωB97M-V": 59.53, "Hartree–Fock": 63.14, "MP2": 59.77, "CCSD(T)": 60.44, "ZBL": 82.35, "Kr–C": 86.4, "Molière": 117.1}, {"distance_Å": 1.0, "r²SCAN": 32.89, "LDA": 30.45, "PBE0": 32.47, "ωB97M-V": 32.21, "Hartree–Fock": 36.19, "MP2": 32.52, "CCSD(T)": 33.12, "ZBL": 55.65, "Kr–C": 58.39, "Molière": 80.07}, {"distance_Å": 1.1, "r²SCAN": 16.51, "LDA": 14.24, "PBE0": 16.1, "ωB97M-V": 15.78, "Hartree–Fock": 20.02, "MP2": 15.96, "CCSD(T)": 16.6, "ZBL": 38.35, "Kr–C": 40.19, "Molière": 55.33}, {"distance_Å": 1.2, "r²SCAN": 6.831, "LDA": 4.696, "PBE0": 6.45, "ωB97M-V": 6.115, "Hartree–Fock": 10.39, "MP2": 6.164, "CCSD(T)": 6.826, "ZBL": 26.88, "Kr–C": 28.08, "Molière": 38.56}, {"distance_Å": 1.3, "r²SCAN": 1.115, "LDA": -0.927, "PBE0": 0.788, "ωB97M-V": 0.457, "Hartree–Fock": 4.774, "MP2": 0.337, "CCSD(T)": 1.036, "ZBL": 19.13, "Kr–C": 19.84, "Molière": 27.06}, {"distance_Å": 1.4, "r²SCAN": -2.2, "LDA": -4.173, "PBE0": -2.456, "ωB97M-V": -2.764, "Hartree–Fock": 1.659, "MP2": -3.088, "CCSD(T)": -2.339, "ZBL": 13.8, "Kr–C": 14.16, "Molière": 19.1}, {"distance_Å": 1.5, "r²SCAN": -4.011, "LDA": -5.92, "PBE0": -4.182, "ωB97M-V": -4.445, "Hartree–Fock": 0.069, "MP2": -5.004, "CCSD(T)": -4.217, "ZBL": 10.08, "Kr–C": 10.18, "Molière": 13.56}], "closest_approach": {"about": "The turning point of a head-on collision with that energy in the centre-of-mass frame, by interpolating each method's energies.", "values": [{"energy_eV": 1, "distance_Å": {"r²SCAN": 1.303, "LDA": 1.259, "PBE0": 1.295, "ωB97M-V": 1.287, "Hartree–Fock": 1.426, "MP2": 1.285, "CCSD(T)": 1.301, "ZBL": 2.363, "Kr–C": 2.248, "Molière": 2.296}, "formulas'_errors_in_%_of_r²SCAN's_distance": {"ZBL": 81.4, "Kr–C": 72.6, "Molière": 76.2}, "of_the_methods_but_Hartree–Fock": {"spread_in_%_of_r²SCAN's_distance": 3.3, "against_ZBL": "all stop the atoms closer together"}}, {"energy_eV": 3, "distance_Å": {"r²SCAN": 1.261, "LDA": 1.225, "PBE0": 1.254, "ωB97M-V": 1.248, "Hartree–Fock": 1.352, "MP2": 1.248, "CCSD(T)": 1.26, "ZBL": 1.923, "Kr–C": 1.886, "Molière": 1.954}, "formulas'_errors_in_%_of_r²SCAN's_distance": {"ZBL": 52.6, "Kr–C": 49.6, "Molière": 55.0}, "of_the_methods_but_Hartree–Fock": {"spread_in_%_of_r²SCAN's_distance": 2.8, "against_ZBL": "all stop the atoms closer together"}}, {"energy_eV": 10, "distance_Å": {"r²SCAN": 1.161, "LDA": 1.138, "PBE0": 1.157, "ωB97M-V": 1.153, "Hartree–Fock": 1.205, "MP2": 1.154, "CCSD(T)": 1.161, "ZBL": 1.502, "Kr–C": 1.506, "Molière": 1.59}, "formulas'_errors_in_%_of_r²SCAN's_distance": {"ZBL": 29.4, "Kr–C": 29.7, "Molière": 36.9}, "of_the_methods_but_Hartree–Fock": {"spread_in_%_of_r²SCAN's_distance": 2.0, "against_ZBL": "all stop the atoms closer together"}}, {"energy_eV": 30, "distance_Å": {"r²SCAN": 1.014, "LDA": 1.002, "PBE0": 1.012, "ωB97M-V": 1.011, "Hartree–Fock": 1.033, "MP2": 1.012, "CCSD(T)": 1.015, "ZBL": 1.169, "Kr–C": 1.181, "Molière": 1.271}, "formulas'_errors_in_%_of_r²SCAN's_distance": {"ZBL": 15.2, "Kr–C": 16.4, "Molière": 25.3}, "of_the_methods_but_Hartree–Fock": {"spread_in_%_of_r²SCAN's_distance": 1.3, "against_ZBL": "all stop the atoms closer together"}}, {"energy_eV": 100, "distance_Å": {"r²SCAN": 0.809, "LDA": 0.803, "PBE0": 0.808, "ωB97M-V": 0.808, "Hartree–Fock": 0.815, "MP2": 0.809, "CCSD(T)": 0.81, "ZBL": 0.852, "Kr–C": 0.864, "Molière": 0.941}, "formulas'_errors_in_%_of_r²SCAN's_distance": {"ZBL": 5.4, "Kr–C": 6.9, "Molière": 16.4}, "of_the_methods_but_Hartree–Fock": {"spread_in_%_of_r²SCAN's_distance": 0.9, "against_ZBL": "all stop the atoms closer together"}}, {"energy_eV": 300, "distance_Å": {"r²SCAN": 0.605, "LDA": 0.602, "PBE0": 0.604, "ωB97M-V": 0.605, "Hartree–Fock": 0.607, "MP2": 0.605, "CCSD(T)": 0.606, "ZBL": 0.61, "Kr–C": 0.62, "Molière": 0.668}, "formulas'_errors_in_%_of_r²SCAN's_distance": {"ZBL": 0.9, "Kr–C": 2.5, "Molière": 10.4}, "of_the_methods_but_Hartree–Fock": {"spread_in_%_of_r²SCAN's_distance": 0.5, "against_ZBL": "all stop the atoms closer together"}}, {"energy_eV": 1000, "distance_Å": {"r²SCAN": 0.3987, "LDA": 0.398, "PBE0": 0.3987, "ωB97M-V": 0.3988, "Hartree–Fock": 0.3995, "MP2": 0.3989, "CCSD(T)": 0.399, "ZBL": 0.3983, "Kr–C": 0.4038, "Molière": 0.4164}, "formulas'_errors_in_%_of_r²SCAN's_distance": {"ZBL": -0.1, "Kr–C": 1.3, "Molière": 4.4}, "of_the_methods_but_Hartree–Fock": {"spread_in_%_of_r²SCAN's_distance": 0.3, "against_ZBL": "they disagree on the sign"}}, {"energy_eV": 3000, "distance_Å": {"r²SCAN": 0.254, "LDA": 0.2537, "PBE0": 0.254, "ωB97M-V": 0.2541, "Hartree–Fock": 0.2544, "MP2": 0.2542, "CCSD(T)": 0.2543, "ZBL": 0.2514, "Kr–C": 0.2524, "Molière": 0.2501}, "formulas'_errors_in_%_of_r²SCAN's_distance": {"ZBL": -1.0, "Kr–C": -0.6, "Molière": -1.5}, "of_the_methods_but_Hartree–Fock": {"spread_in_%_of_r²SCAN's_distance": 0.2, "against_ZBL": "all stop the atoms farther apart"}}]}, "momentum_transfer_cross_section": {"about": "The classical scattering integral of 1 − cos θ over the impact area, at that energy in the centre-of-mass frame, by our own quadrature. A calculated curve counts only where it's positive, so the pair's attraction is left out. The nuclear stopping is the energy that the moving atom loses to one at rest, integrated over the impact area, and so is that area times half its loss in a head-on collision. It's for the elements' mean masses, and leaves out electronic stopping.", "values": [{"energy_eV": 100, "area_Å²": {"r²SCAN": 2.42, "LDA": 2.38, "PBE0": 2.41, "ωB97M-V": 2.42, "Hartree–Fock": 2.46, "MP2": 2.42, "CCSD(T)": 2.43, "ZBL": 2.8, "Kr–C": 2.88, "Molière": 3.39}, "formulas'_errors_in_%_of_r²SCAN's_area": {"ZBL": 15.6, "Kr–C": 18.9, "Molière": 40.3}, "nuclear_stopping": {"C on Nb": {"energy_in_the_laboratory_eV": 113, "eV_Å²": {"r²SCAN": 55.4, "ZBL": 64.0}}, "Nb on C": {"energy_in_the_laboratory_eV": 874, "eV_Å²": {"r²SCAN": 428.0, "ZBL": 495.0}}}}, {"energy_eV": 300, "area_Å²": {"r²SCAN": 1.44, "LDA": 1.43, "PBE0": 1.44, "ωB97M-V": 1.44, "Hartree–Fock": 1.45, "MP2": 1.45, "CCSD(T)": 1.45, "ZBL": 1.49, "Kr–C": 1.54, "Molière": 1.82}, "formulas'_errors_in_%_of_r²SCAN's_area": {"ZBL": 3.4, "Kr–C": 6.6, "Molière": 25.8}, "nuclear_stopping": {"C on Nb": {"energy_in_the_laboratory_eV": 339, "eV_Å²": {"r²SCAN": 99.1, "ZBL": 102.0}}, "Nb on C": {"energy_in_the_laboratory_eV": 2621, "eV_Å²": {"r²SCAN": 767.0, "ZBL": 793.0}}}}, {"energy_eV": 1000, "area_Å²": {"r²SCAN": 0.673, "LDA": 0.67, "PBE0": 0.673, "ωB97M-V": 0.673, "Hartree–Fock": 0.676, "MP2": 0.674, "CCSD(T)": 0.675, "ZBL": 0.671, "Kr–C": 0.693, "Molière": 0.771}, "formulas'_errors_in_%_of_r²SCAN's_area": {"ZBL": -0.2, "Kr–C": 2.9, "Molière": 14.5}, "nuclear_stopping": {"C on Nb": {"energy_in_the_laboratory_eV": 1129, "eV_Å²": {"r²SCAN": 154.0, "ZBL": 154.0}}, "Nb on C": {"energy_in_the_laboratory_eV": 8735, "eV_Å²": {"r²SCAN": 1190.0, "ZBL": 1190.0}}}}, {"energy_eV": 3000, "area_Å²": {"r²SCAN": 0.293, "LDA": 0.292, "PBE0": 0.293, "ωB97M-V": 0.293, "Hartree–Fock": 0.294, "MP2": 0.294, "CCSD(T)": 0.294, "ZBL": 0.287, "Kr–C": 0.293, "Molière": 0.3}, "formulas'_errors_in_%_of_r²SCAN's_area": {"ZBL": -2.1, "Kr–C": -0.1, "Molière": 2.2}, "nuclear_stopping": {"C on Nb": {"energy_in_the_laboratory_eV": 3388, "eV_Å²": {"r²SCAN": 201.0, "ZBL": 197.0}}, "Nb on C": {"energy_in_the_laboratory_eV": 26205, "eV_Å²": {"r²SCAN": 1560.0, "ZBL": 1530.0}}}}]}, "electronic_states": {"about": "In r²SCAN. The screening is the energy as a share of the bare nuclei's repulsion. The spin is the excess of electrons with one spin over those with the other, or 2S. Where S² is well over S(S + 1), the determinant mixes several spin states, and its spin needn't be the true ground state's. Other methods' spins are given where their lowest configuration's differs. A dipole is positive if the second atom's end is. The next configuration's energy is over the lowest's, and is given only where one that was run lies within 1 eV. It has to differ in its numbers of σ, π, δ or φ electrons, or of doubly filled orbitals.", "values": [{"distance_Å": 0.125, "screening": 0.4, "electrons": "19 σ, 20 π, 8 δ", "spin": 1, "S²": 0.75, "highest_filled_level_eV": -4.71, "dipole_D": 1.12, "starts_tried": 6}, {"distance_Å": 0.15, "screening": 0.347, "electrons": "19 σ, 20 π, 8 δ", "spin": 1, "S²": 0.75, "highest_filled_level_eV": -4.82, "dipole_D": 0.98, "starts_tried": 7}, {"distance_Å": 0.2, "screening": 0.271, "electrons": "19 σ, 20 π, 8 δ", "spin": 1, "S²": 0.75, "highest_filled_level_eV": -4.97, "dipole_D": 0.96, "starts_tried": 8}, {"distance_Å": 0.25, "screening": 0.219, "electrons": "19 σ, 20 π, 8 δ", "spin": 1, "S²": 0.75, "highest_filled_level_eV": -3.53, "dipole_D": 0.41, "next_configuration_eV": 0.29, "starts_tried": 18}, {"distance_Å": 0.3, "screening": 0.175, "electrons": "21 σ, 20 π, 6 δ", "spin": 3, "S²": 3.76, "highest_filled_level_eV": -4.6, "dipole_D": 0.46, "spin_in_other_methods": {"ωB97M-V": 1}, "next_configuration_eV": 0.26, "starts_tried": 17}, {"distance_Å": 0.35, "screening": 0.139, "electrons": "21 σ, 20 π, 6 δ", "spin": 3, "S²": 3.76, "highest_filled_level_eV": -4.3, "dipole_D": 0.5, "spin_in_other_methods": {"ωB97M-V": 1}, "next_configuration_eV": 0.35, "starts_tried": 17}, {"distance_Å": 0.4, "screening": 0.112, "electrons": "21 σ, 20 π, 6 δ", "spin": 3, "S²": 3.76, "highest_filled_level_eV": -3.91, "dipole_D": 0.36, "spin_in_other_methods": {"LDA": 1, "ωB97M-V": 1}, "next_configuration_eV": 0.22, "starts_tried": 18}, {"distance_Å": 0.45, "screening": 0.0911, "electrons": "21 σ, 20 π, 6 δ", "spin": 3, "S²": 3.76, "highest_filled_level_eV": -3.61, "dipole_D": 0.1, "spin_in_other_methods": {"LDA": 1, "ωB97M-V": 1, "MP2": 1}, "next_configuration_eV": 0.15, "starts_tried": 17}, {"distance_Å": 0.5, "screening": 0.0751, "electrons": "21 σ, 20 π, 6 δ", "spin": 3, "S²": 3.75, "highest_filled_level_eV": -3.42, "dipole_D": -0.19, "spin_in_other_methods": {"LDA": 1, "ωB97M-V": 1, "MP2": 1}, "next_configuration_eV": 0.17, "starts_tried": 17}, {"distance_Å": 0.6, "screening": 0.0521, "electrons": "21 σ, 20 π, 6 δ", "spin": 3, "S²": 3.75, "highest_filled_level_eV": -3.27, "dipole_D": -0.55, "next_configuration_eV": 0.38, "starts_tried": 17}, {"distance_Å": 0.7, "screening": 0.0357, "electrons": "21 σ, 20 π, 6 δ", "spin": 3, "S²": 3.75, "highest_filled_level_eV": -3.31, "dipole_D": -0.37, "next_configuration_eV": 0.66, "starts_tried": 18}, {"distance_Å": 0.8, "screening": 0.0237, "electrons": "21 σ, 20 π, 6 δ", "spin": 3, "S²": 3.76, "highest_filled_level_eV": -3.28, "dipole_D": 1.49, "starts_tried": 16}, {"distance_Å": 0.9, "screening": 0.0152, "electrons": "21 σ, 20 π, 6 δ", "spin": 3, "S²": 3.76, "highest_filled_level_eV": -2.8, "dipole_D": 2.78, "next_configuration_eV": 0.82, "starts_tried": 17}, {"distance_Å": 1.0, "screening": 0.00929, "electrons": "22 σ, 20 π, 5 δ", "spin": 1, "S²": 0.99, "highest_filled_level_eV": -3.36, "dipole_D": 1.96, "spin_in_other_methods": {"Hartree–Fock": 3}, "next_configuration_eV": 0.21, "starts_tried": 17}, {"distance_Å": 1.1, "screening": 0.00513, "electrons": "22 σ, 20 π, 5 δ", "spin": 1, "S²": 0.84, "highest_filled_level_eV": -3.11, "dipole_D": 3.01, "next_configuration_eV": 0.96, "starts_tried": 16}, {"distance_Å": 1.2, "screening": 0.00231, "electrons": "22 σ, 20 π, 5 δ", "spin": 1, "S²": 0.82, "highest_filled_level_eV": -3.11, "dipole_D": 3.78, "starts_tried": 30}, {"distance_Å": 1.3, "screening": 0.000409, "electrons": "22 σ, 20 π, 5 δ", "spin": 1, "S²": 0.84, "highest_filled_level_eV": -3.26, "dipole_D": 4.46, "next_configuration_eV": 0.57, "starts_tried": 33}, {"distance_Å": 1.4, "screening": -0.000869, "electrons": "22 σ, 20 π, 5 δ", "spin": 1, "S²": 0.9, "highest_filled_level_eV": -3.5, "dipole_D": 5.02, "next_configuration_eV": 0.48, "starts_tried": 35}, {"distance_Å": 1.5, "screening": -0.0017, "electrons": "22 σ, 20 π, 5 δ", "spin": 1, "S²": 1.0, "highest_filled_level_eV": -3.79, "dipole_D": 5.4, "next_configuration_eV": 0.46, "starts_tried": 32}]}, "convergence_with_the_basis": [{"distance_Å": 0.25, "r²SCAN_eV": {"double_zeta": 3112.1, "triple_zeta": 3102.2, "quadruple_zeta": 3101.2}, "triple_over_quadruple_in_%": 0.0}, {"distance_Å": 0.6, "r²SCAN_eV": {"double_zeta": 309.9, "triple_zeta": 307.6, "quadruple_zeta": 307.1}, "triple_over_quadruple_in_%": 0.1}, {"distance_Å": 1.0, "r²SCAN_eV": {"double_zeta": 33.64, "triple_zeta": 32.89, "quadruple_zeta": 32.72}, "triple_over_quadruple_in_%": 0.5}, {"distance_Å": 1.3, "r²SCAN_eV": {"double_zeta": 1.401, "triple_zeta": 1.115, "quadruple_zeta": 1.068}, "triple_over_quadruple_in_%": 4.4}], "against_VASP": {"about": "How close VASP's PAW files can come. These are other runs than those above: r²SCAN without spin and with Fermi smearing of 0.3 eV, for the pair and its atoms, so that both codes treat spin and occupations alike. The values are free energies. VASP had its PBE-made files, a cubic box of 11 Å and the stated cutoff. Its error is against PySCF with all electrons, and includes those of its frozen cores, its overlapping spheres, its cutoff and its box, and that of PySCF's basis. The box's reached 3.5% in tests with Cs, at 3 eV. VASP's error is given as a percentage only where the all-electron repulsion is over 3 eV. A null is a run that didn't converge or finish, as VASP's may not where its spheres overlap far.", "values": [{"distance_Å": 0.7, "all_electrons_eV": 178.1, "VASP_eV": {"C and Nb_pv at 400 eV": 181.9, "C and Nb_sv at 400 eV": 163.5, "C_h_GW and Nb_sv_GW at 900 eV": 176.5}, "error_in_%": {"C and Nb_pv at 400 eV": 2.1, "C and Nb_sv at 400 eV": -8.2, "C_h_GW and Nb_sv_GW at 900 eV": -0.9}}, {"distance_Å": 0.8, "all_electrons_eV": 102.6, "VASP_eV": {"C and Nb_pv at 400 eV": 113.6, "C and Nb_sv at 400 eV": 101.4, "C_h_GW and Nb_sv_GW at 900 eV": 101.8}, "error_in_%": {"C and Nb_pv at 400 eV": 10.8, "C and Nb_sv at 400 eV": -1.1, "C_h_GW and Nb_sv_GW at 900 eV": -0.8}}, {"distance_Å": 0.9, "all_electrons_eV": 57.5, "VASP_eV": {"C and Nb_pv at 400 eV": 68.59, "C and Nb_sv at 400 eV": 59.15, "C_h_GW and Nb_sv_GW at 900 eV": 56.89}, "error_in_%": {"C and Nb_pv at 400 eV": 19.3, "C and Nb_sv at 400 eV": 2.9, "C_h_GW and Nb_sv_GW at 900 eV": -1.1}}, {"distance_Å": 1.0, "all_electrons_eV": 29.93, "VASP_eV": {"C and Nb_pv at 400 eV": 39.25, "C and Nb_sv at 400 eV": 31.53, "C_h_GW and Nb_sv_GW at 900 eV": 29.78}, "error_in_%": {"C and Nb_pv at 400 eV": 31.2, "C and Nb_sv at 400 eV": 5.4, "C_h_GW and Nb_sv_GW at 900 eV": -0.5}}, {"distance_Å": 1.1, "all_electrons_eV": 13.48, "VASP_eV": {"C and Nb_pv at 400 eV": 20.45, "C and Nb_sv at 400 eV": 14.45, "C_h_GW and Nb_sv_GW at 900 eV": 13.46}, "error_in_%": {"C and Nb_pv at 400 eV": 51.7, "C and Nb_sv at 400 eV": 7.2, "C_h_GW and Nb_sv_GW at 900 eV": -0.2}}, {"distance_Å": 1.2, "all_electrons_eV": 3.752, "VASP_eV": {"C and Nb_pv at 400 eV": 8.539, "C and Nb_sv at 400 eV": 4.247, "C_h_GW and Nb_sv_GW at 900 eV": 3.731}, "error_in_%": {"C and Nb_pv at 400 eV": 127.6, "C and Nb_sv at 400 eV": 13.2, "C_h_GW and Nb_sv_GW at 900 eV": -0.5}}, {"distance_Å": 1.3, "all_electrons_eV": -1.988, "VASP_eV": {"C and Nb_pv at 400 eV": 1.055, "C and Nb_sv at 400 eV": -1.748, "C_h_GW and Nb_sv_GW at 900 eV": -2.016}}, {"distance_Å": 1.4, "all_electrons_eV": -5.303, "VASP_eV": {"C and Nb_pv at 400 eV": -3.543, "C and Nb_sv at 400 eV": -5.188, "C_h_GW and Nb_sv_GW at 900 eV": -5.331}}, {"distance_Å": 1.5, "all_electrons_eV": -7.088, "VASP_eV": {"C and Nb_pv at 400 eV": -6.159, "C and Nb_sv at 400 eV": -7.036, "C_h_GW and Nb_sv_GW at 900 eV": -7.111}}, {"distance_Å": 1.6, "all_electrons_eV": -7.888, "VASP_eV": {"C and Nb_pv at 400 eV": -7.41, "C and Nb_sv at 400 eV": -7.864, "C_h_GW and Nb_sv_GW at 900 eV": -7.903}}, {"distance_Å": 1.8, "all_electrons_eV": -7.838, "VASP_eV": {"C and Nb_pv at 400 eV": -7.672, "C and Nb_sv at 400 eV": -7.828, "C_h_GW and Nb_sv_GW at 900 eV": -7.842}}]}, "run_times": ["a free atom's levels in PySCF, in r²SCAN and then Hartree–Fock, to choose its frozen core, 2 runs (1 atoms): 2 to 13 s each on 16 vCPUs (AMD EPYC).", "all-electron runs of a free atom in PySCF: a search of its configurations in r²SCAN, and then LDA, PBE0, ωB97M-V, Hartree–Fock, MP2 and CCSD(T), 2 runs (1 atoms): 6 to 170 s each on 16 vCPUs (AMD EPYC).", "all-electron runs of the pair at each distance in PySCF: a search of its configurations in r²SCAN, and then LDA, PBE0, ωB97M-V, Hartree–Fock, MP2 and CCSD(T) (2 atoms): 1,978 s on 32 vCPUs (Intel Xeon).", "a search of the pair's configurations, in all-electron Hartree–Fock in PySCF (2 atoms): 297 s on 16 vCPUs (AMD EPYC).", "all-electron runs of a free atom in PySCF, from each high-spin filling of its s and d orbitals: r²SCAN, LDA, PBE0, ωB97M-V, Hartree–Fock, MP2 and CCSD(T) (1 atoms): 182 s on 16 vCPUs (AMD EPYC).", "all-electron r²SCAN single points without spin in PySCF, of the pair and its atoms (2 atoms): 104 s on 16 vCPUs (AMD EPYC)."]}